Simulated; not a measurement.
{"formula": "NiSeO2", "space_group": "P1", "property": "altermagnetism and spin splitting", "method": {"name": "r²SCAN+U (U = 2.4 eV on Ni)", "program": "dft", "known_error": "Its classing of a given order agreed with a second analysis for all 137 antiferromagnets in our tests, so it is as sure as the calculated order and structure."}, "notes": ["The remaining notes are on the crystal's structure and ground state.", "In our tests on oxides of divalent Mn or Ni, the gap in r²SCAN with a U was mostly too narrow, by up to 1.8 eV.", "r²SCAN+U can choose the wrong magnetic order, or give one to a crystal that really has none."], "values": {"is_altermagnet": false, "largest_spin_moment_within_a_sphere_μB": 1.61}, "structure": {"cell": {"a": 3.778, "b": 5.505, "c": 5.833, "alpha": 79.81, "beta": 80.79, "gamma": 85.1}, "sites": [["Ni", "1a", 0, 0, 0], ["Ni", "1a", 0.2577, 0.4126, 0.1699], ["Se", "1a", 0.4406, 0.9246, 0.2762], ["Se", "1a", 0.9565, 0.505, 0.7476], ["O", "1a", 0.1987, 0.6816, 0.8797], ["O", "1a", 0.2202, 0.2439, 0.7284], ["O", "1a", 0.2791, 0.6207, 0.4018], ["O", "1a", 0.7772, 0.3469, 0.0662]], "relaxed_in": "r²SCAN+U (U = 2.4 eV on Ni)", "starting_structure": "a calculated one from the Alexandria database"}, "ground_state": {"method": "r²SCAN+U", "program": "dft", "energy_above_hull_meV_per_atom": 327, "magnetic_order": "antiferromagnetic"}, "notes_on_the_results": {"notes": ["In the calculated order, spins are parallel out to 2.93 Å, and opposed in all of the Ni1–Ni2 pairs at 3.32 Å and in all at 3.58 Å. An element's sites are numbered as they come in the structure. The real crystal's pattern can be another.", "It isn't an altermagnet, since a translation takes one spin's atoms to the other's, which makes the two spins' bands the same at every k-point. None of the orders that were searched is one."]}}